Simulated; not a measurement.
{"formula": "SrHgBr4", "space_group": "I4_1/a", "property": "Bader charges", "method": {"name": "r²SCAN+rVV10, with Bader's analysis of the density", "program": "our DFT code", "known_error": "In our tests on over 100 crystals, our DFT code's and VASP's mean charges of an element differed by 0.01 e in the median, and by about 0.3 e at most, in perchlorates, where our DFT code's match a calculation with all the electrons."}, "notes": ["A Bader charge is not an oxidation state: in a salt it's usually smaller, and in an alloy it also counts how the atoms share the space.", "Our own script averages the atoms' charges, and gives any maximum of the density on a bond between two like atoms of a non-metal or metalloid to those atoms.", "The values leave out spin–orbit coupling.", "The remaining notes are on the crystal's structure and ground state.", "The gap of a halide in r²SCAN+rVV10 is typically 25 to 35% too narrow, by our tests.", "With spin–orbit coupling a gap in r²SCAN+rVV10 is usually too narrow, so it needn't be nearer the real one than the gap without."], "values": {"mean_charges_e": {"Sr": 1.61, "Hg": 0.77, "Br": -0.59}, "mean_basin_volumes_Å3": {"Sr": 19.3, "Hg": 23.4, "Br": 36.6}}, "structure": {"origin_choice": 2, "cell": {"a": 7.097, "c": 15.172}, "sites": [["Sr", "4a", 0, 0.25, 0.125], ["Hg", "4b", 0, 0.25, 0.625], ["Br", "16f", 0.1783, 0.019, 0.2868]], "relaxed_in": "r²SCAN+rVV10", "starting_structure": "a calculated one, made by putting other elements into a structure from the Materials Project or the Crystallography Open Database and relaxing it with the learned potential PET-OMat"}, "ground_state": {"method": "r²SCAN+rVV10", "program": "our DFT code", "energy_above_hull_meV_per_atom": 22, "magnetic_order": "none"}, "run_times": {"this_property": ["Our DFT code, r²SCAN+rVV10 single point with Bader charges (12 atoms, 128 k-points): 49 s on 4 vCPUs (Intel Xeon)."]}}